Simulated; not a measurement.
{"formula": "ZnInGaO4", "space_group": "Cmcm", "property": "point defect", "of": {"defect": "Mg on In's site"}, "method": {"name": "HSE06 supercell at one k-point, with the atoms held where r²SCAN left them after a search in PBEsol, and corrected for its size", "program": "VASP 6.6.1, with our DFT code for the band gap and the permittivities, and pydefect 0.10.1 for the correction", "known_error": "Only two deep acceptors' levels were checked, which were 0.06 and 0.13 eV deeper than measured; it binds localised holes less deeply than our study in r²SCAN, by up to 2 eV in the widest gaps."}, "notes": ["Charges from +1 to −1 were calculated, in a supercell of 84 atoms whose images lie 9.8 Å apart. There, at one mean-value k-point, away from Γ, VASP relaxed seven defect structures with PBEsol, and then, with r²SCAN, the best at each charge that the defect held. A relaxation stops, often at its first step in the second functional, once it is predicted to gain under 4 meV more in the first or 8 meV in the second, and that gain is counted. One that runs out of steps may have up to 50 meV left. The size correction (after Kumagai and Oba) uses a static permittivity of 9 to 23 by axis.", "Only the nearest neighbours are listed, so longer bonds may be left out.", "The remaining notes are on the crystal's structure and ground state.", "The gap of an oxide of Zn, Cd, In or tetravalent Sn in r²SCAN is often half the real one."], "caution": "Some of these results are doubtful; see the notes after them.", "structure": {"cell": {"a": 5.797, "b": 8.96, "c": 6.419}, "sites": [["Zn", "4c", 0, 0.3383, 0.25], ["In", "4a", 0, 0, 0], ["Ga", "4c", 0, 0.6536, 0.25], ["O", "8f", 0, 0.2367, 0.5119], ["O", "8g", 0.2389, 0.5086, 0.25]], "relaxed_in": "r²SCAN", "starting_structure": "a calculated one from the Alexandria database"}, "values": {"host_band_gap_eV": 2.74, "stable_charges": [0, -1], "further_charges_may_be_stable": true, "transition_levels": [{"charges": "0/-1", "above_valence_band_eV": 0.76, "below_conduction_band_eV": 1.98}]}, "ground_state": {"method": "r²SCAN", "program": "our DFT code", "energy_above_hull_meV_per_atom": 62, "magnetic_order": "none"}, "notes_on_the_results": {"notes": ["VASP then ran HSE06 on four of the defect's structures and on the perfect cell, with the atoms held. Those are the states that were stable in r²SCAN or might become so, and the hybrid hasn't tested any other charge. The valence-band top is the perfect cell's highest level, moved by r²SCAN's step from its k-point to the true top, and the gap of 2.7 eV is HSE06's by our DFT code.", "As the Fermi level rises through the gap, the defect's charge goes from 0 to −1. (0/−1) lies 0.76 eV above the valence-band top and 1.98 eV below the conduction-band bottom. No positive state was found to be stable in the gap (but no starting structure put a second hole into the first one's distortion).", "Counting from the valence-band top, the study from r²SCAN's energies, in the same gap, has (0/−1) at 1.09 eV. That study's energy at a charge of 0 isn't plain r²SCAN's, whose self-interaction tends to spread a carrier. The trapped hole's energy is taken from its orbital, as calculated in the same structure without that carrier.", "At a charge of −1, it has 6 O at 2.05 to 2.16 Å, where In had 6 O at 2.12 to 2.21 Å. At a charge of 0, with one unpaired electron and 65% of the atoms' spin on one O, it has 6 O at 2.01 to 2.19 Å, where In had 6 O at 2.12 to 2.21 Å.", "At a charge of +1, HSE06 leaves a force of 1.4 eV/Å, net of any in the perfect cell, on an atom of a localised state that misses being stable by 0.27 eV, so that state might gain up to some tenths of an eV by relaxing. With self-interaction taken out, the study in r²SCAN traps a hole 1.09 eV from the valence-band top, at a charge of 0. Methods can differ by half an eV or more on such a carrier, even on one structure.", "HSE06 often makes so wide a gap too narrow, by a few tenths of an eV or, in the widest, by over 2 eV, so levels may lie further from one edge or both than is given, and one just inside the true gap may be missed.", "The remaining notes are on the crystal's structure and ground state.", "Another structure of this formula, one from the Materials Project in space group R3m, lies 40 meV per atom below the crystal."]}, "run_times": {"this_property": ["Our DFT code, r²SCAN single point (14 atoms, 60 k-points): 9 s on 4 vCPUs (AMD EPYC).", "Our DFT code, HSE06 single point (14 atoms, 64 k-points): 37 s on 16 vCPUs (AMD EPYC).", "Our DFT code, r²SCAN single point with band energies (14 atoms, 180 k-points, bands at 4 k-points): 11 s on 4 vCPUs (AMD EPYC).", "Our DFT code, r²SCAN DFPT Γ-point phonons, permittivity and Born charges with their ground state (14 atoms, 96 k-points, further k-points of its own for the field's response): 45 s on 16 vCPUs (AMD EPYC).", "pydefect, finite-size charge corrections, 17 runs: 2 to 6 s each on 4 vCPUs (AMD EPYC), summing to 59 s.", "Its runs, timed or not, include those on the perfect crystal, and the semilocal search for the defect's structures."]}}